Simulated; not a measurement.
{"formula": "Li2PbNpCl8", "space_group": "P-1", "property": "relaxed structure and formation energy", "method": {"name": "r²SCAN+U (U = 1 eV on Np)", "program": "dft", "known_error": "On 18 oxides and halides of Np and Pu in our tests, each left out of the fit of its elements' energies, it missed measured formation enthalpies by 0.04 eV per atom on average, but, partly against estimated enthalpies, it put some halides 0.05 to 0.27 too low."}, "notes": ["A learned potential took the relaxation's first steps, and DFT finished it. No distortion of lower symmetry was looked for, except any that an order of spins or orbitals brings, so the crystal may be unstable against one.", "The values with spin–orbit coupling rest on a further run, with no atom moved and the spins started along c. All the others leave it out. Without spin–orbit coupling, the formation energy of a compound of Pb or Bi is probably too low.", "The hull is built from a list of measured and predicted phases of these elements, in the same method. Most of those were relaxed by a learned potential and then loosely by DFT, which in a few left the potential's cell as it was.", "The energies of the metals with a U, and of O₂, F₂ and Cl₂, each have a shift that is fitted to measured formation enthalpies.", "In our tests on halides, partly against estimated enthalpies, the method favoured trivalent Np too much, by up to 0.25 eV per atom, which bears on the energy above the hull.", "A label such as Cl1 counts that element's sites, in the structure's order.", "The formation energy is relative to bcc Li, fcc Pb, Np's fitted energy and Cl₂'s fitted energy.", "Our list of phases has no other structure of this formula, so none was compared.", "The moments on neptunium are the spins alone, without the orbital moment, which opposes the spin and is usually as large or larger. The real moments on neptunium, and their order, may be quite different, or they may vanish.", "Neptunium has no stable isotope, so this crystal is radioactive.", "The formation energy isn't corrected for spin–orbit coupling.", "In our tests on NpO₂ and PuO₂, the gap in r²SCAN+U was 0.9 to 1.4 eV too narrow (against the measured gaps in McCleskey et al., J. Appl. Phys. 113, 013515, 2013).", "r²SCAN+U can choose the wrong magnetic order, or give one to a crystal that really has none."], "caution": "Some of these results are doubtful; see the notes after them.", "values": {"formation_energy_eV_per_atom": -1.872, "energy_above_hull_meV_per_atom": 28, "band_gap_eV": 1.96, "gap_is_direct": true, "least_direct_gap_eV": 1.96, "density_g_per_cm3": 3.59, "volume_Å3_per_atom": 28.61, "magnetic_order": "ferromagnetic", "kind_of_order_is_decided_in_this_method": false, "net_moment_μB_per_formula_unit": 3.0, "band_gap_with_spin_orbit_eV": 1.93, "dimensions_of_bonding": 3, "is_polar": false, "nearest_neighbours_Å": {"Li–Cl": 2.34, "Np–Cl": 2.58, "Pb–Cl": 2.83}, "neighbours": {"Li": "4 Cl (2 at 2.34, 1 at 2.38 and 1 at 2.48 Å) [LiCl₄ tetrahedron, angles 97 to 126°]", "Pb": "6 Cl (2 at 2.83, 2 at 2.92 and 2 at 2.98 Å) [PbCl₆ octahedron, angles 76 to 104°]", "Np": "6 Cl (2 at 2.58, 2 at 2.61 and 2 at 2.68 Å) [NpCl₆ octahedron, angles 86 to 94°]", "Cl1": "1 Np at 2.61 Å and 1 Pb at 2.92 Å", "Cl2": "1 Li at 2.48 Å, 1 Np at 2.68 Å and 1 Pb at 2.98 Å", "Cl3": "1 Li at 2.38 Å and 1 Np at 2.58 Å", "Cl4": "2 Li at 2.34 Å (83° apart) and 1 Pb at 2.83 Å"}, "shortest_distances_of_other_pairs_Å": {"Li–Li": 3.09}, "lowest_mixture_of_other_formulas": [{"formula": "Li2NpCl6", "space_group": "P-31m", "share_of_atoms": 0.75, "formation_energy_eV_per_atom": -2.072, "structure_is_by_analogy": true}, {"formula": "PbCl2", "space_group": "Pnma", "share_of_atoms": 0.25, "formation_energy_eV_per_atom": -1.383, "structure_is_from": "the Materials Project"}], "energy_above_that_mixture_meV_per_atom": 28}, "structure": {"cell": {"a": 6.456, "b": 6.687, "c": 8.524, "alpha": 71.95, "beta": 90.04, "gamma": 79.47}, "sites": [["Li", "2i", 0.4601, 0.3612, 0.1752], ["Pb", "1a", 0, 0, 0], ["Np", "1b", 0, 0, 0.5], ["Cl", "2i", 0.1175, 0.2274, 0.6711], ["Cl", "2i", 0.1146, 0.2467, 0.2132], ["Cl", "2i", 0.369, 0.7544, 0.556], ["Cl", "2i", 0.4056, 0.7331, 0.0524]], "relaxed_in": "r²SCAN+U (U = 1 eV on Np)", "before_relaxation": {"source": "a calculated one from the Alexandria database", "space_group": "P-1", "cell": {"a": 6.606, "b": 6.936, "c": 8.59, "alpha": 72.11, "beta": 89.77, "gamma": 79.28}, "sites": [["Li", "2i", 0.4605, 0.3596, 0.1742], ["Pb", "1a", 0, 0, 0], ["Np", "1b", 0, 0, 0.5], ["Cl", "2i", 0.1209, 0.2142, 0.6714], ["Cl", "2i", 0.1326, 0.224, 0.2185], ["Cl", "2i", 0.3532, 0.7498, 0.5638], ["Cl", "2i", 0.3892, 0.7231, 0.0522]]}}, "notes_on_the_results": {"notes": ["The lowest orders that were compared lie within 1 meV per magnetic atom of each other, so in this method the crystal would order only below about 10 K, if at all, unless other pairs of spins couple more strongly.", "Through its 4 Cl, Li shares an edge with 1 Li, and corners with 3 Pb and 2 Np. Through its 6 Cl, Pb shares edges with 2 Np, and corners with 6 Li. Through its 6 Cl, Np shares edges with 2 Pb, and corners with 4 Li.", "The magnetic order is undecided, since the lowest states are too close to rank with confidence.", "Occupations of the f shells' natural orbitals, out of 1 for each spin, with U = 1 eV on Np: Np, majority 1.00 × 3, 0.17, 0.16, 0.12, 0.00 and minority 0.11, 0.10, 0.08, 0.03 × 2, 0.02, 0.00. These 5f orbitals are found without spin–orbit coupling, which would mix them, so the real states are combinations of them.", "The electrons with a U may settle in several states, and this is the lowest that a search found in this cell.", "The band gap is direct, at the zone-boundary point k = (0.5, 0, −0.5). Both edges of the gap belong to the majority spin. The conduction bands are as low at the zone-boundary point k = (0.5, 0.5, 0), to within 0.01 eV. Here k is in the reciprocal axes of the conventional cell."]}, "run_times": {"relaxation_and_ground_state": ["The learned potential PET-OMat, first guess at the structure, which DFT may not use (12 atoms): 8 s on 4 vCPUs (AMD EPYC).", "r²SCAN+U single point, 11 runs (spin-polarised): from 16 s (12 atoms, 36 k-points) to 2.5 min (24 atoms, 60 k-points) on 16 vCPUs (Intel Xeon), summing to 9.2 min.", "r²SCAN+U single point, 10 runs (12 atoms, light settings): from 43 s (18 k-points, spin-polarised) to 74 s (24 k-points, spin-polarised) on 4 vCPUs (Intel Xeon), summing to 9.6 min.", "r²SCAN+U search for the lowest filling of the orbitals, 2 runs (12 atoms, 12 k-points, spin-polarised, light settings): 40 s to 1.7 min each on 4 vCPUs (Intel Xeon).", "r²SCAN+U relaxation (12 atoms, 36 k-points, spin-polarised, 8 steps): 79 s on 16 vCPUs (AMD EPYC).", "r²SCAN+U single point with band energies, 3 runs (12 atoms, spin-polarised): from 28 s (18 k-points, bands at 16 k-points) to 82 s (120 k-points, bands at 106 k-points) on 16 vCPUs (Intel Xeon), summing to 3.1 min.", "r²SCAN+U+SOC single point with band energies (12 atoms, 18 k-points, bands at 16 k-points): 1.7 min on 16 vCPUs (Intel Xeon).", "Together these used 4.9 vCPU-hours."]}}